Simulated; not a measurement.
{"formula": "Tl2MnZr2Se6", "space_group": "C2/m", "property": "Bader charges", "method": {"name": "r²SCAN+rVV10, with Bader's analysis of the density", "program": "our DFT code", "known_error": "In our tests on over 100 crystals, our DFT code's and VASP's mean charges of an element differed by 0.01 e in the median, and by about 0.3 e at most, in perchlorates, where our DFT code's match a calculation with all the electrons."}, "notes": ["A Bader charge is not an oxidation state: in a salt it's usually smaller, and in an alloy it also counts how the atoms share the space.", "Our own script averages the atoms' charges, and gives any maximum of the density on a bond between two like atoms of a non-metal or metalloid to those atoms.", "The values leave out spin–orbit coupling.", "The remaining notes are on the crystal's structure and ground state.", "Without a U, the gap in r²SCAN+rVV10 of a compound with moments on an open d shell can be several times too narrow.", "r²SCAN+rVV10 can choose the wrong magnetic order, or give one to a crystal that really has none."], "structure": {"cell": {"a": 6.684, "b": 11.551, "c": 8.052, "beta": 105.96}, "sites": [["Tl", "4g", 0, 0.1663, 0], ["Mn", "2c", 0, 0, 0.5], ["Zr", "4h", 0, 0.3324, 0.5], ["Se", "4i", 0.2718, 0, 0.3027], ["Se", "8j", 0.235, 0.1669, 0.6984]], "relaxed_in": "r²SCAN+rVV10", "starting_structure": "a calculated one from the Alexandria database"}, "values": {"mean_charges_e": {"Tl": 0.61, "Mn": 1.19, "Zr": 2.05, "Se": -1.08}, "mean_basin_volumes_Å3": {"Tl": 30.5, "Mn": 12.4, "Zr": 13.4, "Se": 32.2}}, "ground_state": {"method": "r²SCAN+rVV10", "program": "our DFT code", "energy_above_hull_meV_per_atom": 12, "magnetic_order": "antiferromagnetic"}, "run_times": {"this_property": ["Our DFT code, r²SCAN+rVV10 single point with Bader charges (22 atoms, 90 k-points, spin-polarised): 3.2 min on 16 vCPUs (Intel Xeon)."]}}